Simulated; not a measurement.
{"formula": "Ba2YTaO6", "space_group": "I4/m", "property": "shifts of the vibrations at Γ with pressure", "method": {"name": "harmonic modes at Γ, from force constants by perturbation theory in r²SCAN, in cells with 2% less and more volume, with the shape and atoms relaxed", "program": "The DFT code, with our own scripts for the modes and their slopes", "known_error": "In our tests on 14 insulators without moments, half of 62 measured slopes, all under 10 cm⁻¹ per GPa, were met within 0.4, and nine in ten within 1.1."}, "notes": ["A Grüneisen parameter is −d ln ν/d ln V, and a slope is that times the frequency over the bulk modulus, both at zero pressure and 0 K.", "Under 50 cm⁻¹ neither a Grüneisen parameter nor a slope counts as a value, since a small error in the forces can change them much.", "In our tests, two codes' Grüneisen parameters differed by up to 0.15 for lines above 170 cm⁻¹, and mostly by up to 0.4 for those from 90 to 150, and none under 90 was compared. For a line near 90 cm⁻¹ that pressure softens fast, they were −5.9 and −4.4.", "Polar modes are taken at their transverse frequencies.", "The values leave out spin–orbit coupling.", "The remaining notes are on the crystal's structure and ground state.", "In a wide-gap oxide of Ti, V, Nb, Ta, Mo or W, the gap in r²SCAN is typically 0 to 15% below the measured edge of absorption, by our tests."], "values": {"highest_mode_slope_cm-1_per_GPa": 6.2, "highest_mode_gruneisen_parameter": 1.1, "least_gruneisen_parameter_of_modes_from_50_cm-1": 0.4, "modes": [{"frequency_cm-1": 22, "symmetry": "Eg", "allowed_in": "Raman", "gruneisen_parameter": null, "slope_cm-1_per_GPa": null, "kinetic_energy_and_motion": "O 98%; turns TaO₆ groups"}, {"frequency_cm-1": 101, "symmetry": "Eg", "allowed_in": "Raman", "gruneisen_parameter": 3.3, "slope_cm-1_per_GPa": 2.3, "kinetic_energy_and_motion": "Ba 98%"}, {"frequency_cm-1": 102, "symmetry": "Eu", "allowed_in": "infrared", "gruneisen_parameter": 4.8, "slope_cm-1_per_GPa": 3.4, "kinetic_energy_and_motion": "Ba 54%, O 25%, Ta 17%"}, {"frequency_cm-1": 104, "symmetry": "Bg", "allowed_in": "Raman", "gruneisen_parameter": 3.6, "slope_cm-1_per_GPa": 2.6, "kinetic_energy_and_motion": "Ba 99%"}, {"frequency_cm-1": 110, "symmetry": "Au", "allowed_in": "infrared", "gruneisen_parameter": 5.4, "slope_cm-1_per_GPa": 4.0, "kinetic_energy_and_motion": "Ba 55%, O 22%, Ta 19%"}, {"frequency_cm-1": 111, "symmetry": "Ag", "allowed_in": "Raman", "gruneisen_parameter": 7.5, "slope_cm-1_per_GPa": 5.7, "kinetic_energy_and_motion": "O 100%; turns TaO₆ groups"}, {"frequency_cm-1": 198, "symmetry": "Eu", "allowed_in": "infrared", "gruneisen_parameter": 0.41, "slope_cm-1_per_GPa": 0.6, "kinetic_energy_and_motion": "O 73%, Y 23%; bends TaO₆ groups"}, {"frequency_cm-1": 209, "symmetry": "Au", "allowed_in": "infrared", "gruneisen_parameter": 1.45, "slope_cm-1_per_GPa": 2.1, "kinetic_energy_and_motion": "O 50%, Y 44%"}, {"frequency_cm-1": 211, "symmetry": "Eu", "allowed_in": "infrared", "gruneisen_parameter": 1.21, "slope_cm-1_per_GPa": 1.8, "kinetic_energy_and_motion": "O 72%, Y 21%; bends TaO₆ groups"}, {"frequency_cm-1": 214, "symmetry": "Bu", "allowed_in": "neither Raman nor infrared", "gruneisen_parameter": 1.24, "slope_cm-1_per_GPa": 1.8, "kinetic_energy_and_motion": "O 100%; bends TaO₆ groups"}, {"frequency_cm-1": 261, "symmetry": "Au", "allowed_in": "infrared", "gruneisen_parameter": 0.9, "slope_cm-1_per_GPa": 1.6, "kinetic_energy_and_motion": "Ta 48%, Y 38%"}, {"frequency_cm-1": 263, "symmetry": "Eu", "allowed_in": "infrared", "gruneisen_parameter": 1.07, "slope_cm-1_per_GPa": 1.9, "kinetic_energy_and_motion": "Ta 45%, Y 38%, O 17%"}, {"frequency_cm-1": 382, "symmetry": "Eg", "allowed_in": "Raman", "gruneisen_parameter": 0.4, "slope_cm-1_per_GPa": 1.1, "kinetic_energy_and_motion": "O 99%; bends TaO₆ groups"}, {"frequency_cm-1": 385, "symmetry": "Bg", "allowed_in": "Raman", "gruneisen_parameter": 0.53, "slope_cm-1_per_GPa": 1.4, "kinetic_energy_and_motion": "O 99%; bends TaO₆ groups"}, {"frequency_cm-1": 525, "symmetry": "Eu", "allowed_in": "infrared", "gruneisen_parameter": 1.74, "slope_cm-1_per_GPa": 6.3, "kinetic_energy_and_motion": "O 98%; stretches Ta–O antisymmetrically"}, {"frequency_cm-1": 528, "symmetry": "Au", "allowed_in": "infrared", "gruneisen_parameter": 1.81, "slope_cm-1_per_GPa": 6.6, "kinetic_energy_and_motion": "O 98%; stretches Ta–O antisymmetrically"}, {"frequency_cm-1": 569, "symmetry": "Ag", "allowed_in": "Raman", "gruneisen_parameter": 1.97, "slope_cm-1_per_GPa": 7.7, "kinetic_energy_and_motion": "O 100%; stretches Ta–O antisymmetrically"}, {"frequency_cm-1": 570, "symmetry": "Bg", "allowed_in": "Raman", "gruneisen_parameter": 1.97, "slope_cm-1_per_GPa": 7.7, "kinetic_energy_and_motion": "O 100%; stretches Ta–O antisymmetrically"}, {"frequency_cm-1": 815, "symmetry": "Ag", "allowed_in": "Raman", "gruneisen_parameter": 1.1, "slope_cm-1_per_GPa": 6.2, "kinetic_energy_and_motion": "O 100%; stretches Ta–O symmetrically"}], "bulk_modulus_GPa": 146, "percent_change_of_axes_for_1_percent_of_volume": {"a": 0.36, "c": 0.29}}, "measured": ["Measured on Ba2YTaO6 (Fm-3m): bulk modulus 157 GPa (powder, synchrotron X-ray diffraction in a diamond anvil cell)."], "structure": {"cell": {"a": 5.965, "c": 8.48}, "sites": [["Ba", "4d", 0, 0.5, 0.25], ["Y", "2a", 0, 0, 0], ["Ta", "2b", 0, 0, 0.5], ["O", "4e", 0, 0, 0.2645], ["O", "8h", 0.2394, 0.29, 0]], "relaxed_in": "r²SCAN", "starting_structure": "a calculated one from the Materials Project"}, "ground_state": {"method": "r²SCAN", "program": "dft", "energy_above_hull_meV_per_atom": 0, "magnetic_order": "none"}, "notes_on_the_results": {"notes": ["A separate calculation of its harmonic spectrum, by frozen waves, found no imaginary mode at its own wavevectors."]}, "run_times": {"this_property": ["r²SCAN relaxation in a fixed cell, 5 runs (10 atoms, 245 k-points): from 4 s (1 step) to 19 s (4 steps) on 16 vCPUs (AMD EPYC), summing to 45 s.", "r²SCAN DFPT Γ-point phonons with their ground state, 3 runs (10 atoms, 4×4×4 k-mesh): 9 to 12 s each on 16 vCPUs, summing to 32 s.", "Together these used 21 vCPU-minutes."]}}